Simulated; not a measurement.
{"film": "amorphous InGaZnO₄ of low density (5.53 g/cm³)", "defect": "one added H", "series": "Added H atoms in amorphous InGaZnO₄ of low density (5.53 g/cm³), from site to site", "method": "Plane-wave PAW DFT in our DFT code, at the one k-point (¼, ¼, ¼) and at the film's own fixed lattice. r²SCAN found the structures, with the middle of a smooth cutoff at 330 eV in the searches and then at 540 eV. HSE06, DD-PBE0 and HISS are single points at those structures, at 510 eV. DD-PBE0 has 1/ε∞ = 0.292 of exact exchange, by the film's calculated ε∞, and HISS is a double range-separated hybrid. An even number of electrons was relaxed without spin, and then tested for a lower magnetic state in r²SCAN, but in the hybrids only at saddles with a narrow gap. \"HSE06, relaxed\" is no single point, but has each structure converged again in HSE06. At each charge DFT relaxed starting structures about the site, and for a full shell that stayed there a learned potential proposed more. The lowest form at the site was taken, which needn't be the lowest in the cell. Where hops were searched, it then settled, step by step, into any lower minimum that it reaches with its electrons kept, either over less than 0.2 eV or, if that minimum is no hop away, by a way no higher than its lowest hop. Values are for the settled form unless they say otherwise. H was searched throughout one sphere, of radius 3.5 Å about an O, so its forms lie at different places. At +1 it's a hydroxyl. At −1 it was searched as H⁻ on metal, and separately as a hydroxyl beside two electrons that metals trap within 4.2 Å of the H, and a level takes the lower of those in each method unless it says otherwise. That second search mostly began by drawing two metals together as the O between them made way. It had no learned potential, hops or settling, so how fast its form arises is unknown, and charge 0 wasn't started from it. A formation energy has the Fermi level at the conduction edge, counts O from ½O₂ and H from ½H₂ at rest, and has Kumagai and Oba's correction for a charge's images. A level (q/q′) is the Fermi level at which those charges tie. Levels are counted from the same method's conduction edge in the perfect cell, with its atoms at rest, so a negative one is in the gap and a positive one in the band. That edge is at Γ, from a 2×2×2 mesh. Electrons that spread over more than a quarter of the atoms are the band's, and give no value. Atoms' shares and charges, lengths and harmonic wavenumbers are r²SCAN's. A free energy adds the ideal gas and three modes for each atom that comes or goes, and no other change in the film's vibrations or edges. To see whether the glass itself had relaxed, each full shell's form was undone, with any missing O put back in the best of up to 25 holes. A form one hop away wasn't, and may include such a gain. It's the end of one of the lowest few hops, and others may end lower. In, Ga and Zn count as bonded to O within 2.65, 2.35 and 2.5 Å, and to H within 2.45, 2.2 and 2.25. A bond to O is broken or made if it passes that by 0.15 Å on both sides. Coordinates are in Å from the O, the vacant site, the H or the middle of two H.", "film's_making": "The film is modelled by 8 cubic, periodic and stoichiometric cells of 168 atoms, with no surface and no hydrogen of their own. A learned potential cooled each from a melt, at 10 K/ps from 1,900 to 700 K, in a swollen box that it then released, which left it less dense, with wider voids. r²SCAN relaxed the cells to zero pressure, though a cube keeps a shear stress of about 1 GPa, and aged them: it put a vacancy (neutral, and +2) or a proton at each O, or a hydride beside each metal atom, relaxed, undid that and relaxed again, and kept any form that was over 0.04 eV lower with no O–O or metal–metal bond. A wider search can still find lower ones. A sputtered or ALD film isn't made so, and its structure may differ.", "known_errors": "At 34 sites r²SCAN's search was repeated with twice the effort and another seed. Of their 60 forms, 49 kept their energy within 0.05 eV. Seven came out lower, by up to 0.4 eV (about 30% of r²SCAN's gap), and four higher, by up to 0.75. Forms in five compositions were relaxed again in cells eight times as large, in r²SCAN at the lower cutoff and with no new search. Some bare vacancies then gave their electrons to the band, and fell by 0.4 to 1.5 eV (30% of r²SCAN's gap or more), so the small cell can hold forms that a film wouldn't. They were all three neutral ones whose filled level lay within 0.3 eV of the conduction edge, three of 13 from there to 0.7, and seven of nine at +1 within 0.6, but none of 13 deeper forms. With electrons kept at the defect, 39 levels moved by 0.05 eV (root mean square; 4% of that gap), and 81 formation energies by 0.06, but 20 others, in which more than five atoms move over 0.5 Å, by 0.18 (15%). At the same structures, 16 r²SCAN levels differed in VASP by 0.04 eV, and 40 formation energies by 0.07 (root mean squares; 3 and 5% of the gap). From each method's conduction edge, 29 levels lay on average 0.57 eV higher in r²SCAN than in the RPA with G₀W₀'s edge, and 0.40 higher in HSE06 (19 and 14% of G₀W₀'s gap). DD-PBE0's and HISS's differed from the RPA's by 2 and 5% of it (root mean squares), though their gaps are 17% wider. Those tests were made before the hydroxyl was searched at −1. With about twice the starts its energy stayed within 0.05 eV at 17 of 24 sites, fell at six, by up to 0.3 eV (about 25% of r²SCAN's gap), and rose at one, by 0.4. A site then also starts from the whole cell's other minima, which lowered about one in eight, by a median of 0.3 eV and up to 1.2. Others may be missed by as much. In cells eight times as large, 20 forms with two electrons trapped beside one H were relaxed again too. Five of the nine whose filled level lay over r²SCAN's conduction edge or within 0.3 eV of it gave them to the band, but none of 11 deeper ones. With their electrons kept, their levels moved by 0.05 eV (root mean square; 3% of r²SCAN's gap). With the hydroxyl, 13 r²SCAN levels differed in VASP by 0.02 eV (2% of the gap), and 11 lay on average 0.57 eV over the RPA's, HSE06's 0.36 over, DD-PBE0's 0.04 under and HISS's 0.06 over (19, 12, 1 and 2% of G₀W₀'s gap). The correction for images puts its whole charge at the H, which by a model of two point charges lowers its level by about 0.02 eV.", "lab_check": "We found no measured thermodynamic level or formation energy of this defect in an amorphous film, so those and their trends with composition are unchecked. r²SCAN and HSE06 make H a shallow donor in crystalline ZnO, In₂O₃ and β-Ga₂O₃, as H or muonium is observed to be, while DD-PBE0 and HISS put its (+1/−1) level 0.3 eV under β-Ga₂O₃'s conduction edge. In dense amorphous InGaZnO₄ each method makes the lowest H⁺ stabler than the lowest H⁻ up to the conduction edge, in all eight cells, and in HSE06 no neutral atom was stable at any of 58 sites, as measured carriers and muons imply. A hydroxyl beside two trapped electrons, which was searched after that check, is stabler than the cell's lowest H⁺ at the edge in one of them in DD-PBE0 and HISS, and in none in r²SCAN or HSE06. With no bar set, H⁻'s filled level there (at the 50 or so sites where it stood out from the valence band) was on average 27% shallower in HSE06 than a measured state that grows with H but may be OH's, and 3 to 6% deeper in HISS and DD-PBE0. Five of hydrogen's harmonic wavenumbers in crystalline ZnO and In₂O₃ were 5.3% from measured ones in r²SCAN (root mean square, with the stretches' anharmonicity taken out), which just misses our bar of 5%. HSE06's gap of amorphous InGaZnO₄ is 21% under measured ones, and DD-PBE0's and HISS's are 8 to 9% over.", "cell": {"atoms": "In24 Ga24 Zn24 O96", "side_Å": 13.27, "film's_density_g/cm³": 5.53}, "site": "cell 6, site 156, an O that was chosen at random, apart from its cell's others", "cell's_gap_eV": {"r²SCAN": 1.4, "HSE06": 2.57, "DD-PBE0": 3.68, "HISS": 3.44, "HSE06, relaxed": 2.65}, "calculated_static_permittivity_in_the_correction": 11.0, "charges": [{"charge": "+1", "starting_structures": "55, of which 18 went to another place or bonding", "hydrogen_is": "a hydroxyl", "hydrogen": [{"nearest_O_Å": 0.968, "next_O_Å": 2.24, "between_those_O_Å": 2.76, "nearest_O's_metals": "Zn at 2.05 Å (4 O), In at 2.16 Å (6 O), In at 2.57 Å (6 O)", "Bader_charge_e": 0.57}], "from_the_chosen_site_Å": 1.37, "film's_change": {"furthest_move": "Zn by 1.26 Å", "move_over_0.5_Å": "1 Zn and 2 O", "bonds_broken": "1 In–O and 1 Zn–O", "bonds_made": "1 Zn–O"}, "atoms_within_3.5_Å_xyz": "H 0.00 0.00 0.00; O 0.60 0.46 0.60; O -0.77 -1.92 0.84; Zn 2.23 -0.78 0.47; In 0.83 2.50 -0.07; O 1.84 -1.26 -1.47; In -0.55 -0.77 2.55; O -0.77 -0.05 -2.64; Ga -2.18 -1.91 -0.33; O -1.24 2.63 0.39; O 1.58 -1.54 2.21; O -3.16 -0.45 -0.90; In 0.17 -1.92 -2.76; O 2.85 1.83 -0.55; O -2.48 0.04 2.44", "H's_wavenumbers_cm⁻¹": [3716, 794, 715], "formation_energy_eV": {"r²SCAN": -0.92, "HSE06": -0.81, "DD-PBE0": -0.42, "HISS": -0.71, "HSE06, relaxed": -0.77}, "of_which_the_images'_correction_in_r²SCAN_eV": 0.12, "to_add_for_a_free_energy_eV": {"for its H, against 0.05 bar of H₂": {"100 °C": 0.44}}}, {"charge": "0", "searched_without": "any start from the hydroxyl beside trapped electrons, which with one electron may be a form too, and the lowest", "starting_structures": "2, of which 1 gave electrons to the conduction band", "hydrogen_is": "H on metal", "hydrogen": [{"nearest_O_Å": 2.102, "its_metals": "Zn at 1.78 Å (4 O), In at 2.15 Å (6 O)", "Bader_charge_e": -0.17}], "from_the_chosen_site_Å": 1.76, "film's_change": {"furthest_move": "O by 0.35 Å", "bonds_made": "1 In–O"}, "formation_energy_eV": {"r²SCAN": 2.04, "HSE06": 2.29, "DD-PBE0": 2.31, "HISS": 2.39}}, {"charge": "−1", "searched_as": "H⁻ on metal", "starting_structures": "45, of which 6 went to another place or bonding and 4 gave electrons to the conduction band", "hydrogen_is": "H on metal", "hydrogen": [{"nearest_O_Å": 2.465, "its_metals": "Zn at 1.71 Å (4 O), In at 1.89 Å (5 O)", "Bader_charge_e": -0.43}], "from_the_chosen_site_Å": 1.83, "film's_change": {"furthest_move": "O by 0.71 Å", "move_over_0.5_Å": "1 O", "bonds_broken": "1 In–O", "bonds_made": "1 In–O"}, "atoms_within_3.5_Å_xyz": "H 0.00 0.00 0.00; Zn 0.51 -1.27 1.02; In 0.22 1.68 0.83; O 1.33 -1.95 -0.71; O -0.71 0.36 2.42; O -1.21 -0.79 -2.21; O 2.39 1.20 0.22; O -0.21 2.58 -1.16; Zn 2.63 -0.31 -1.09; In -0.30 1.06 -2.65; O -1.05 -2.41 1.54; O 1.65 0.30 -2.73; O -1.76 2.55 1.23; In -0.24 -2.64 -2.10; Zn -2.13 2.62 -0.62", "H's_wavenumbers_cm⁻¹": [1422, 1116, 680], "highest_filled_Kohn–Sham_level_with_over_8%_on_H,_where_near_or_over_the_valence_edge_eV": {"r²SCAN": -1.26, "HSE06": -2.23, "DD-PBE0": -3.3, "HISS": -3.02, "HSE06, relaxed": -2.25}, "formation_energy_eV": {"r²SCAN": 0.88, "HSE06": 0.71, "DD-PBE0": 0.25, "HISS": 0.38, "HSE06, relaxed": 0.68}, "of_which_the_images'_correction_in_r²SCAN_eV": 0.13, "to_add_for_a_free_energy_eV": {"for its H, against 0.05 bar of H₂": {"100 °C": 0.32, "250 °C": 0.44}}}, {"charge": "−1", "searched_as": "a hydroxyl beside two trapped electrons", "starting_structures": "98, of which 34 gave electrons to the conduction band, 3 trapped their charge elsewhere in the film and 17 went to another place or bonding", "hydrogen_is": "a hydroxyl", "hydrogen": [{"nearest_O_Å": 0.987, "next_O_Å": 1.8, "between_those_O_Å": 2.77, "nearest_O's_metals": "Zn at 1.96 Å (5 O), In at 2.14 Å (5 O)", "Bader_charge_e": 0.6}], "trapped_electrons": {"of_the_highest_filled_level": "In with 3 O has 17% (and gains 0.68 e), Ga with 3 O has 14% (and gains 0.54 e)", "closest_of_those_metals": "In–Ga at 2.60 Å, against 3.00 in the perfect film"}, "from_the_chosen_site_Å": 2.14, "film's_change": {"furthest_move": "Zn by 1.77 Å", "move_over_0.5_Å": "3 Zn, 11 O, 2 In and 2 Ga", "bonds_broken": "6 In–O, 2 Ga–O and 4 Zn–O", "bonds_made": "3 In–O, 2 Ga–O and 4 Zn–O"}, "atoms_within_3.5_Å_xyz": "H 0.00 0.00 0.00; O 0.82 0.47 -0.29; O -1.20 -0.98 0.92; Zn 2.11 -0.42 0.89; In 0.58 2.47 0.43; O -1.08 1.97 1.68; O 0.94 -0.84 2.59; Zn 0.15 -2.41 1.61; In -0.37 -1.37 -2.55; Ga -2.71 -1.11 -0.08; O 1.63 -2.48 0.30; O -1.35 0.48 -2.62; In -1.27 0.07 2.74; O -2.06 -2.20 -1.45; Ga 1.78 -2.46 -1.56", "H's_wavenumbers_cm⁻¹": [3300, 1056, 925], "trapped_electrons'_Kohn–Sham_level_eV": {"r²SCAN": -1.01, "HSE06": -1.75, "DD-PBE0": -2.76, "HISS": -2.35, "HSE06, relaxed": -1.79}, "formation_energy_eV": {"r²SCAN": 0.43, "HSE06": 0.22, "DD-PBE0": -0.2, "HISS": 0.03, "HSE06, relaxed": 0.19}, "of_which_the_images'_correction_in_r²SCAN_eV": 0.1, "relaxed_at_+1,_in_r²SCAN_at_the_lower_cutoff": {"over_the_form_given_at_+1_eV": 0.87, "film's_furthest_atom_from_its_first_place_Å": 1.79}}], "level_(+1/−1)_from_the_conduction_edge_eV": {"r²SCAN": 0.67, "HSE06": 0.52, "DD-PBE0": 0.11, "HISS": 0.37, "HSE06, relaxed": 0.48}, "that_level_with_each_form_at_−1_eV": {"searched as H⁻ on metal": {"r²SCAN": 0.9, "HSE06": 0.76, "DD-PBE0": 0.33, "HISS": 0.54, "HSE06, relaxed": 0.73}, "searched as a hydroxyl beside two trapped electrons": {"r²SCAN": 0.67, "HSE06": 0.52, "DD-PBE0": 0.11, "HISS": 0.37, "HSE06, relaxed": 0.48}}, "stable_charge_at_the_conduction_edge,_before_any_hop": {"r²SCAN": "+1", "HSE06": "+1", "DD-PBE0": "+1", "HISS": "+1", "HSE06, relaxed": "+1"}, "those_methods_agree_on_it": true, "notes": ["At charge +1, the film doesn't go back once the defect is undone, but in r²SCAN stays 0.21 eV over where it began.", "At charge 0, in relaxed HSE06, the electrons lie in the conduction band, so there is no value.", "At charge 0, the program warns of gap_may_close in relaxed HSE06.", "At charge 0, relaxing in HSE06 led to another structure, with a move of 1.3 Å, so that has no value."], "note_on_the_runs": "A run of rough relaxations has up to four, with the time of all and the steps of the longest.", "run_times": ["rough r²SCAN relaxations of a search, in our DFT code, 31 runs (168 to 169 atoms): 55 to 656 s each on 8 vCPUs (AMD EPYC, Intel Xeon).", "relaxations with a learned potential, and not DFT, 2 runs (169 atoms): 3 s each on one shared H100.", "r²SCAN relaxation and single point, in our DFT code, 7 runs (168 to 169 atoms): 211 to 589 s each on 8 vCPUs (AMD EPYC, Intel Xeon).", "single points in HSE06, DD-PBE0, HISS, with the search for lower states, in our DFT code, 4 runs (168 to 169 atoms): 45 to 114 s each on one H200.", "HSE06 relaxation and single point, in our DFT code, 4 runs (168 to 169 atoms): 20 to 71 s each on one H200.", "r²SCAN force constants by finite differences, in our DFT code, 3 runs (169 atoms): 261 to 751 s each on 8 vCPUs (AMD EPYC, Intel Xeon).", "the molecule H₂ in each method, in our DFT code (2 atoms): 53 s on one H200.", "rough r²SCAN relaxations of a search, in our DFT code, 27 runs (168 to 169 atoms): 160 to 2,038 s each on 4 vCPUs (AMD EPYC, Intel Xeon).", "single points in HSE06, DD-PBE0, HISS, with the search for lower states, in our DFT code (169 atoms): 42 s on one H100.", "HSE06 relaxation and single point, in our DFT code (169 atoms): 25 s on one H100.", "single points in r²SCAN, HSE06, DD-PBE0, HISS, with the search for lower states, in our DFT code (168 atoms): 166 s on one H200.", "single points in HSE06, with the search for lower states, in our DFT code (168 atoms): 36 s on one H200."]}